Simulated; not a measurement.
{"series": "Capture at the levels of Sc_i in silicon", "what_changes": "the charge", "about": "These values are gathered from the members' own records, and the series may have further members that aren't given here. A pair of members is compared in the methods that have both. The methods disagree on it if two put it in opposite orders, each by more than any stated margin, and it's otherwise too close to tell if one is within that margin. Signs are counted likewise. A percentage is null where the mean size is within the margin. Agreement between methods doesn't show that they're right.", "quantities": [{"quantity": "the level above the valence band, in eV", "methods_and_checks": ["DFT, in supercells of 120 to 224 sites, with the screened hybrid HSE06, r²SCAN with 1/ε∞ of exact exchange (DD-r²SCAN), the middle-range hybrid HISS and plain r²SCAN. Each has its own band edges and its own curves, along the line between the two charges' minima. A small v is a vacancy. HSE06's levels passed their lab check, missing 55 measured ones, mostly in Si, Ge and GaN, by 0.13 eV on average (10% of the gap), while HISS's and r²SCAN's failed it. HSE06's differences within a host missed by 0.14 eV, nearly their own mean size, its only three in oxides were about 0.4 eV too shallow, and no gate oxide or silicon nitride was checked."], "members": [{"member": "(+3/+2)", "note": "It's outside the gap in r²SCAN.", "HSE06": 0.11, "DD-r²SCAN": 0.07, "HISS": 0.24, "r²SCAN": -0.1}, {"member": "(+2/+1)", "note": "Its own record has further notes.", "HSE06": 0.55, "DD-r²SCAN": 0.49, "HISS": 0.78, "r²SCAN": 0.26}, {"member": "(+1/0)", "note": "Its own record has further notes.", "HSE06": 0.93, "DD-r²SCAN": 0.87, "HISS": 1.21, "r²SCAN": 0.6}], "agreement": {"margin": 0.03, "all methods": {"on_each_pair's_order": {"disagree": 0}}, "DD-r²SCAN against HSE06": {"on_each_member's_sign": {"disagree": 0}, "on_each_pair's_order": {"disagree": 0}, "mean_difference": -0.0533, "mean_absolute_difference_as_percent_of_the_mean_size": 10.1, "mean_absolute_difference_in_changes_between_members_as_percent_of_their_mean_size": 2.4}, "HISS against HSE06": {"on_each_member's_sign": {"disagree": 0}, "on_each_pair's_order": {"disagree": 0}, "mean_difference": 0.213, "mean_absolute_difference_as_percent_of_the_mean_size": 40.3, "mean_absolute_difference_in_changes_between_members_as_percent_of_their_mean_size": 18.3}, "r²SCAN against HSE06": {"on_each_pair's_order": {"disagree": 0}, "mean_difference": -0.277, "mean_absolute_difference_as_percent_of_the_mean_size": 52.2, "mean_absolute_difference_in_changes_between_members_as_percent_of_their_mean_size": 14.6}}}, {"quantity": "the mean of the two charges' relaxation energies, in eV", "methods_and_checks": ["DFT, in supercells of 120 to 224 sites, with the screened hybrid HSE06, r²SCAN with 1/ε∞ of exact exchange (DD-r²SCAN), the middle-range hybrid HISS and plain r²SCAN. Each has its own band edges and its own curves, along the line between the two charges' minima. A small v is a vacancy. These missed their lab check: 20 in HSE06, mostly in GaN, were too large by 0.17 eV on average (53% of their mean), as an offset and not a factor, though changes within a host were good to 28%."], "members": [{"member": "(+3/+2)", "HSE06": 0.06, "DD-r²SCAN": 0.06, "HISS": 0.06, "r²SCAN": 0.05}, {"member": "(+2/+1)", "note": "Its own record has further notes.", "HSE06": 0.06, "DD-r²SCAN": 0.06, "HISS": 0.07, "r²SCAN": 0.05}, {"member": "(+1/0)", "note": "Its own record has further notes.", "HSE06": 0.05, "DD-r²SCAN": 0.05, "HISS": 0.06, "r²SCAN": 0.04}], "agreement": {"margin": 0.03, "all methods": {"on_each_member's_sign": {"disagree": 0}, "on_each_pair's_order": {"agree": 0, "disagree": 0}}, "DD-r²SCAN against HSE06": {"on_each_member's_sign": {"disagree": 0}, "on_each_pair's_order": {"agree": 0, "disagree": 0}, "mean_difference": 0.0, "mean_absolute_difference_as_percent_of_the_mean_size": 0.0, "mean_absolute_difference_in_changes_between_members_as_percent_of_their_mean_size": null}, "HISS against HSE06": {"on_each_member's_sign": {"disagree": 0}, "on_each_pair's_order": {"agree": 0, "disagree": 0}, "mean_difference": 0.00667, "mean_absolute_difference_as_percent_of_the_mean_size": 11.8, "mean_absolute_difference_in_changes_between_members_as_percent_of_their_mean_size": null}, "r²SCAN against HSE06": {"on_each_member's_sign": {"disagree": 0}, "on_each_pair's_order": {"agree": 0, "disagree": 0}, "mean_difference": -0.01, "mean_absolute_difference_as_percent_of_the_mean_size": 17.6, "mean_absolute_difference_in_changes_between_members_as_percent_of_their_mean_size": null}}}, {"quantity": "the classical barrier to capturing an electron, in eV, where the level is in the gap and the curves give one under 2.5", "methods_and_checks": ["DFT, in supercells of 120 to 224 sites, with the screened hybrid HSE06, r²SCAN with 1/ε∞ of exact exchange (DD-r²SCAN), the middle-range hybrid HISS and plain r²SCAN. Each has its own band edges and its own curves, along the line between the two charges' minima. A small v is a vacancy. These missed their lab check: half of 16 in HSE06 were 0.12 to 2.3 eV where the measured activation energy is under 0.09, so a high one doesn't show that the real capture is slow."], "members": [{"member": "(+3/+2)", "note": "HSE06's is over 2.5."}, {"member": "(+2/+1)", "note": "Its own record has further notes. HSE06's, DD-r²SCAN's, HISS's and r²SCAN's rest on an extended curve."}, {"member": "(+1/0)", "note": "Its own record has further notes. HSE06's, HISS's and r²SCAN's rest on an extended curve."}]}, {"quantity": "the classical barrier to capturing a hole, in eV, where the level is in the gap and the curves give one under 2.5", "methods_and_checks": ["DFT, in supercells of 120 to 224 sites, with the screened hybrid HSE06, r²SCAN with 1/ε∞ of exact exchange (DD-r²SCAN), the middle-range hybrid HISS and plain r²SCAN. Each has its own band edges and its own curves, along the line between the two charges' minima. A small v is a vacancy. These missed their lab check: half of 16 in HSE06 were 0.12 to 2.3 eV where the measured activation energy is under 0.09, so a high one doesn't show that the real capture is slow."], "members": [{"member": "(+3/+2)", "HSE06": 0.01, "DD-r²SCAN": 0.0}, {"member": "(+2/+1)", "note": "Its own record has further notes. HSE06's, DD-r²SCAN's, HISS's and r²SCAN's rest on an extended curve."}, {"member": "(+1/0)", "note": "Its own record has further notes. HSE06's is over 2.5. r²SCAN's rests on an extended curve."}]}]}